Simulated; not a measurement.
{"formula": "HfCoIn", "space_group": "P-62m", "property": "plasma frequency and Fermi velocity", "method": {"name": "r²SCAN", "program": "The DFT code and BoltzTraP2 26.3.1", "known_error": "In our tests on 28 metals, its plasma frequencies missed the measured ones by 13% in the median and were mostly too high, most of all in the magnets Fe and FeSn, at 1.7 and 2.6 times the measured."}, "notes": ["BoltzTraP2 interpolated the bands from 435 irreducible k-points. The sums over the Fermi surface are at 300 K, without spin–orbit coupling. The plasma frequency is Drude's, unscreened. All electrons are taken to have one mean free path λ, which isn't calculated. Correlations that make electrons heavier are left out.", "These are the figures of the magnetic order that is given, and can change much with that order.", "The remaining notes are on the crystal's structure and ground state.", "r²SCAN puts the magnetic metals Cr, Fe and Co too low in energy beside many of their compounds, so one that has been made can seem unstable, most of all where that element is among its competing phases.", "r²SCAN can give a metal moments that are too large, or that the real one lacks, and can choose the wrong order."], "caution": "The crystal's structure or ground state is in some doubt; see the notes after the results.", "values": {"plasma_frequency_eV": 2.16, "rms_fermi_velocity_1e5_m_per_s": 2.17, "resistivity_times_mean_free_path_1e-16_ohm_m2": 26.2, "lowest_plasma_frequency_eV": 1.82, "highest_plasma_frequency_eV": 2.73, "resistivity_times_mean_free_path_along_best_axis_1e-16_ohm_m2": 19.1, "resistivity_times_mean_free_path_along_worst_axis_1e-16_ohm_m2": 32.1, "spin_polarisation_of_current_percent": 20}, "structure": {"cell": {"a": 7.35, "c": 3.324}, "sites": [["Hf", "3f", 0.3975, 0, 0], ["Co", "1a", 0, 0, 0], ["Co", "2d", "1/3", "2/3", 0.5], ["In", "3g", 0.7311, 0, 0.5]], "relaxed_in": "r²SCAN", "starting_structure": "a calculated one from the Alexandria database"}, "ground_state": {"method": "r²SCAN", "program": "dft", "energy_above_hull_meV_per_atom": 81, "magnetic_order": "ferrimagnetic", "kind_of_order_is_decided_in_this_method": false}, "notes_on_the_results": {"notes": ["The plasma frequency is 1.82 eV in the ab plane and 2.73 along c, with a root mean square of 2.16.", "The resistivity times λ is 32.1 × 10⁻¹⁶ Ω m² in the ab plane and 19.1 along c, with a harmonic mean of 26.2.", "The mean plasma frequency is 1.67 eV for the majority spin and 1.37 eV for the minority spin, which add in squares. In these sums the two spins have 0.27 and 0.39 states per eV and atom, with root-mean-square velocities of 2.64 and 1.78 × 10⁵ m/s. With one relaxation time, the current's spin polarisation is 20%, in favour of the majority spin.", "The remaining notes are on the crystal's structure and ground state.", "Another structure of this formula, one from Alexandria in space group Cmcm, lies 10 meV per atom below the crystal.", "The magnetic order is undecided, since most of the net moment is that of Co spins, alone or in chains or layers, on which the other spins' couplings largely cancel, and no order was obtained that differs only in that these alternate."]}, "run_times": {"this_property": ["r²SCAN single point with band energies, 5 runs (9 atoms, 735 k-points, spin-polarised): from 27 s (bands at 72 k-points) to 2.0 min (bands at 320 k-points) on 16 vCPUs, summing to 5.7 min.", "BoltzTraP2, band interpolation and Boltzmann transport, 3 runs (9 atoms, 9 bands): from 3 s (165 irreducible k-points) to 4 s (435 irreducible k-points) on 4 vCPUs (AMD EPYC), summing to 11 s.", "Together these used 91 vCPU-minutes."]}}